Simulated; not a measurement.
{"formula": "NbSnSb", "space_group": "Fmmm", "property": "orbital make-up of the electronic states", "method": {"name": "r²SCAN, with Löwdin's projections of the states", "program": "our DFT code", "known_error": "In our tests on 61 crystals, our DFT code and VASP agreed within 0.05 eV on a centre and 1 point on a share nine times in ten, but another choice of orbitals often changes a share by 10 to 60% of itself, and typically moves a centre by 0.1 eV, or by 0.3 for an early metal's d and 0.7 for a metal's p."}, "notes": ["Our DFT code projects the states on free atoms' orbitals, made orthogonal by Löwdin's method, and our own script averages over energy, so counts and shares are approximate.", "A shell's centre is the mean energy of the middle 80% of its filled states, over all its element's atoms, and its marks are the means around their 10% and 90% points. Its count includes its share of the bonds, so a formally empty shell has one too.", "Energies are from the Fermi level, and states are counted down to −17 eV. A shell may have gaps between its marks, so its centre is a mean and needn't be a level. Weight in a distant band can pull a mark far out, and the centre too.", "Densities of states are of both spins, and are converged to about 5%, except beside narrow peaks and in dips. Those at the Fermi level are averaged over about 0.1 eV, so beside a steep edge they take in its tail.", "The rest of the states lies in shells that aren't named, such as most elements' outer s, or in no orbital, as between the atoms. Most metals' empty p shells aren't projected on, so their neighbours' counts and shares take in part of that weight.", "These states are calculated without spin–orbit coupling, which would split Sb 5p and Sn 5p.", "The remaining notes are on the crystal's structure and ground state.", "r²SCAN puts grey tin, the reference for Sn, about 0.1 eV per atom too far below white tin, the metal (against the real difference in Mehl et al., arXiv:2010.07168). So a metal's formation energy can be about 0.1 eV too high for each Sn atom, as our fit to measured intermetallics also finds, with a wide scatter. That changes its energy above the hull only where elemental Sn is a competing phase."], "caution": "The crystal's structure or ground state is in some doubt; see the notes after the results.", "values": {"filled_shells": {"Nb 4d": {"electrons_per_atom": 4.4, "centre_eV": -2.36, "lower_mark_eV": -6.0, "upper_mark_eV": -0.7}, "Sn 5s": {"electrons_per_atom": 1.4, "centre_eV": -7.3, "lower_mark_eV": -9.5, "upper_mark_eV": -3.5}, "Sn 5p": {"electrons_per_atom": 2.6, "centre_eV": -3.01, "lower_mark_eV": -7.9, "upper_mark_eV": -0.9}, "Sb 5s": {"electrons_per_atom": 1.6, "centre_eV": -9.79, "lower_mark_eV": -11.7, "upper_mark_eV": -5.5}, "Sb 5p": {"electrons_per_atom": 3.2, "centre_eV": -3.46, "lower_mark_eV": -7.1, "upper_mark_eV": -1.4}}, "states_at_the_fermi_level_per_eV_per_atom": 0.31, "mean_states_per_eV_per_atom_in_ranges_from_the_fermi_level": {"−1.5 to 0 eV": 0.55, "−0.3 to 0 eV": 0.28, "0 to 0.3 eV": 0.39, "0 to 1.5 eV": 0.57}, "shares_at_the_fermi_level_percent": {"Nb 4d": 62, "Sn 5p": 18, "Sb 5p": 13, "Sn 5s": 1, "Sb 5s": 1, "the rest": 4}, "states_at_the_fermi_level_per_eV_per_atom_of_its_element": {"Nb 4d": 0.58, "Sn 5s": 0.014, "Sn 5p": 0.17, "Sb 5s": 0.007, "Sb 5p": 0.12}}, "structure": {"cell": {"a": 5.711, "b": 9.456, "c": 9.831}, "sites": [["Nb", "8f", 0.25, 0.25, 0.25], ["Sn", "8h", 0, 0.1539, 0], ["Sb", "8i", 0, 0, 0.3507]], "relaxed_in": "r²SCAN", "starting_structure": "a calculated one from the Materials Project"}, "ground_state": {"method": "r²SCAN", "program": "our DFT code", "energy_above_hull_meV_per_atom": 36, "magnetic_order": "none"}, "notes_on_the_results": {"notes": ["Within 1.5 eV of the Fermi level the density of states, per eV and atom and averaged over about 0.1 eV, is highest (1.16) at −1.40 eV. It stays above half of that from −2.58 to −1.07 eV, which reaches beyond those 1.5 eV. Within 1.5 eV of the Fermi level it is lowest (0.27) at −0.15 eV.", "The remaining notes are on the crystal's structure and ground state.", "Another structure of this formula, one from Alexandria in space group Fddd, lies 16 meV per atom below the crystal."]}, "run_times": {"this_property": ["Our DFT code, r²SCAN single point with density of states (6 atoms, 8×8×8 k-mesh, 15×15×15 k-mesh for the density of states): 21 s on 16 vCPUs (AMD EPYC)."]}}